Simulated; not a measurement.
{"film": "amorphous InGaZnO₄ of low density (4.75 g/cm³)", "defect": "one H in an oxygen vacancy", "series": "Single H atoms in oxygen vacancies in amorphous InGaZnO₄ of low density (4.75 g/cm³), from site to site", "method": "Plane-wave PAW DFT in our DFT code, at the one k-point (¼, ¼, ¼) and at the film's own fixed lattice. r²SCAN found the structures, with the middle of a smooth cutoff at 330 eV in the searches and then at 540 eV. HSE06, DD-PBE0 and HISS are single points at those structures, at 510 eV. DD-PBE0 has 1/ε∞ = 0.337 of exact exchange, by the film's calculated ε∞, and HISS is a double range-separated hybrid. An even number of electrons was relaxed without spin, and then tested for a lower magnetic state in r²SCAN, but in the hybrids only at saddles with a narrow gap. \"HSE06, relaxed\" is no single point, but has each structure converged again in HSE06. At each charge DFT relaxed starting structures about the site, and for a full shell that stayed there a learned potential proposed more. The lowest form at the site was taken, which needn't be the lowest in the cell. Where hops were searched, it then settled, step by step, into any lower minimum that it reaches with its electrons kept, either over less than 0.2 eV or, if that minimum is no hop away, by a way no higher than its lowest hop. Values are for the settled form unless they say otherwise. Only forms with the H on metal were searched, and a hydroxyl beside trapped electrons may lie lower. Further electrons count as the defect's if a metal within 4.2 Å of the H has a good share of them, so their trap may be a new bond beside it. Some starts at −1 moved metals or an O by 1 to 3 Å to make room for one, and how fast such a form arises is unknown. The learned potential followed up only the first round of those starts, and only where that gave a new or lower form. A formation energy has the Fermi level at the conduction edge, counts O from ½O₂ and H from ½H₂ at rest, and has Kumagai and Oba's correction for a charge's images. A level (q/q′) is the Fermi level at which those charges tie. Levels are counted from the same method's conduction edge in the perfect cell, with its atoms at rest, so a negative one is in the gap and a positive one in the band. That edge is at Γ, from a 2×2×2 mesh. Electrons that spread over more than a quarter of the atoms are the band's, and give no value. Atoms' shares and charges, lengths and harmonic wavenumbers are r²SCAN's. A free energy adds the ideal gas and three modes for each atom that comes or goes, and no other change in the film's vibrations or edges. To see whether the glass itself had relaxed, each full shell's form was undone, with any missing O put back in the best of up to 25 holes. A form one hop away wasn't, and may include such a gain. It's the end of one of the lowest few hops, and others may end lower. In, Ga and Zn count as bonded to O within 2.65, 2.35 and 2.5 Å, and to H within 2.45, 2.2 and 2.25. A bond to O is broken or made if it passes that by 0.15 Å on both sides. Coordinates are in Å from the O, the vacant site, the H or the middle of two H.", "film's_making": "The film is modelled by 8 cubic, periodic and stoichiometric cells of 168 atoms, with no surface and no hydrogen of their own. A learned potential cooled each from a melt, at 10 K/ps from 1,900 to 700 K, in a swollen box that it then released, which left it less dense, with wider voids. r²SCAN relaxed the cells to zero pressure, though a cube keeps a shear stress of about 1 GPa, and aged them: it put a vacancy (neutral, and +2) or a proton at each O, or a hydride beside each metal atom, relaxed, undid that and relaxed again, and kept any form that was over 0.04 eV lower with no O–O or metal–metal bond. A wider search can still find lower ones. A sputtered or ALD film isn't made so, and its structure may differ.", "known_errors": "At 34 sites r²SCAN's search was repeated with twice the effort and another seed. Of their 60 forms, 49 kept their energy within 0.05 eV. Seven came out lower, by up to 0.4 eV (about 30% of r²SCAN's gap), and four higher, by up to 0.75. Forms in five compositions were relaxed again in cells eight times as large, in r²SCAN at the lower cutoff and with no new search. Some bare vacancies then gave their electrons to the band, and fell by 0.4 to 1.5 eV (30% of r²SCAN's gap or more), so the small cell can hold forms that a film wouldn't. They were all three neutral ones whose filled level lay within 0.3 eV of the conduction edge, three of 13 from there to 0.7, and seven of nine at +1 within 0.6, but none of 13 deeper forms. With electrons kept at the defect, 39 levels moved by 0.05 eV (root mean square; 4% of that gap), and 81 formation energies by 0.06, but 20 others, in which more than five atoms move over 0.5 Å, by 0.18 (15%). At the same structures, 16 r²SCAN levels differed in VASP by 0.04 eV, and 40 formation energies by 0.07 (root mean squares; 3 and 5% of the gap). From each method's conduction edge, 29 levels lay on average 0.57 eV higher in r²SCAN than in the RPA with G₀W₀'s edge, and 0.40 higher in HSE06 (19 and 14% of G₀W₀'s gap). DD-PBE0's and HISS's differed from the RPA's by 2 and 5% of it (root mean squares), though their gaps are 17% wider. Those tests were made before starts that rearrange the film were added at −1. With about twice the starts, that form's energy then stayed within 0.05 eV at 11 of 16 sites, fell at two, by up to 0.7 eV (about half of r²SCAN's gap), and rose at three, by up to 0.5. In cells eight times as large, 20 forms with two electrons trapped beside one H were relaxed again too. Five of the nine whose filled level lay over r²SCAN's conduction edge or within 0.3 eV of it gave them to the band, but none of 11 deeper ones. With their electrons kept, their levels moved by 0.05 eV (root mean square; 3% of r²SCAN's gap). ", "lab_check": "We found no measured thermodynamic level or formation energy of this defect in an amorphous film, so those and their trends with composition are unchecked. In crystalline ZnO, r²SCAN makes H on an O site a shallow donor, as is observed. Five of hydrogen's harmonic wavenumbers in crystalline ZnO and In₂O₃ were 5.3% from measured ones in r²SCAN (root mean square, with the stretches' anharmonicity taken out), which just misses our bar of 5%. This defect's two were 8% low and 5% high. HSE06's gap of amorphous InGaZnO₄ is 21% under measured ones, and DD-PBE0's and HISS's are 8 to 9% over.", "cell": {"atoms": "In24 Ga24 Zn24 O96", "side_Å": 13.74, "film's_density_g/cm³": 4.75}, "site": "cell 7, site 148 (InGaZn), an O that was chosen at random, apart from its cell's others", "that_O_in_the_perfect_film": {"its_metals_(and_how_many_O_each_has)": "Ga at 1.83 Å (4 O), Zn at 2.00 Å (4 O), In at 2.06 Å (5 O)", "Bader_charge_e": -1.28, "electron's_potential_energy_over_the_mean_at_O_eV": -0.08, "atoms_within_3.5_Å_xyz": "O 0.00 0.00 0.00; Ga -1.72 -0.63 -0.11; Zn 1.44 -0.35 1.34; In 1.26 0.48 -1.56; O 0.47 -1.90 2.19; O -1.67 -2.44 0.46; O -2.38 -0.27 -1.82; Ga 0.11 -2.96 0.68; O 2.45 1.76 -0.37; O 1.07 -2.81 -0.86; O -0.02 -0.77 -3.15; O 1.76 1.03 2.63; O -3.28 0.02 0.63; O 3.09 -1.19 0.81"}, "cell's_gap_eV": {"r²SCAN": 1.6, "HSE06": 2.69, "DD-PBE0": 4.22, "HISS": 3.55, "HSE06, relaxed": 2.76}, "calculated_static_permittivity_in_the_correction": 8.0, "charges": [{"charge": "+1", "starting_structures": "28", "hydrogen_is": "H on metal", "hydrogen": [{"nearest_O_Å": 2.401, "its_metals": "In at 1.78 Å (4 O), Zn at 1.81 Å (3 O)", "Bader_charge_e": -0.4}], "from_the_chosen_site_Å": 0.51, "film's_change": {"furthest_move": "O by 1.38 Å", "move_over_0.5_Å": "2 O and 1 Ga", "bonds_broken": "1 Ga–O", "bonds_made": "1 Ga–O"}, "atoms_within_3.5_Å_xyz": "H 0.00 0.00 0.00; In 1.08 0.23 -1.40; Zn 1.00 -0.64 1.36; O -0.72 -1.78 1.44; Ga -2.23 -1.44 0.21; O 2.26 1.51 -0.21; O -2.55 -0.72 -1.47; O 1.37 0.64 2.74; O -0.28 -1.04 -2.98; O 2.61 -1.62 1.10; O 0.67 -3.17 -0.78; O 2.47 -1.21 -1.96; O 0.76 1.40 -3.03", "H's_wavenumbers_cm⁻¹": [1608, 904, 598], "formation_energy_eV": {"r²SCAN": 3.73, "HSE06": 3.7, "DD-PBE0": 4.4, "HISS": 4.31, "HSE06, relaxed": 3.72}, "of_which_the_images'_correction_in_r²SCAN_eV": 0.14, "to_add_for_a_free_energy_eV": {"for its H, against 0.05 bar of H₂": {"100 °C": 0.31}, "note": "Those two gases can't be in equilibrium together. In H₂, water sets a far lower potential for O, which wasn't calculated."}}, {"charge": "0", "starting_structures": "11, of which 8 gave electrons to the conduction band", "hydrogen_is": "H on metal", "hydrogen": [{"nearest_O_Å": 2.807, "its_metals": "Ga at 1.58 Å (3 O)", "Bader_charge_e": -0.41}], "trapped_electrons": {"of_the_highest_filled_level": "In with 3 O has 27% (and gains 0.51 e), In with 5 O has 8% (and gains 0.11 e)", "closest_of_those_metals": "In–In at 3.21 Å, against 3.15 in the perfect film"}, "from_the_chosen_site_Å": 0.43, "film's_change": {"furthest_move": "O by 2.36 Å", "move_over_0.5_Å": "5 O, 3 Zn and 1 In", "bonds_broken": "4 In–O, 2 Ga–O and 2 Zn–O", "bonds_made": "1 In–O and 2 Zn–O"}, "trapped_electrons'_Kohn–Sham_level_eV": {"r²SCAN": -0.41, "HSE06": -0.94, "DD-PBE0": -2.2, "HISS": -1.4, "HSE06, relaxed": -0.9}, "formation_energy_eV": {"r²SCAN": 4.25, "HSE06": 4.02, "DD-PBE0": 4.16, "HISS": 4.29, "HSE06, relaxed": 4.0}}, {"charge": "−1", "starting_structures": "112, of which 48 gave electrons to the conduction band, 10 trapped their charge elsewhere in the film and 2 went to another place or bonding", "hydrogen_is": "H on metal", "hydrogen": [{"nearest_O_Å": 2.841, "its_metals": "Ga at 1.56 Å (3 O)", "Bader_charge_e": -0.41}], "trapped_electrons": {"of_the_highest_filled_level": "In with 3 O has 23% (and gains 0.74 e), In with 4 O has 13% (and gains 0.36 e)", "closest_of_those_metals": "In–In at 2.87 Å, against 3.15 in the perfect film"}, "from_the_chosen_site_Å": 0.55, "film's_change": {"furthest_move": "O by 2.39 Å", "move_over_0.5_Å": "5 O, 3 Zn and 1 In", "bonds_broken": "5 In–O, 2 Ga–O and 2 Zn–O", "bonds_made": "1 In–O and 2 Zn–O"}, "atoms_within_3.5_Å_xyz": "H 0.00 0.00 0.00; Ga -1.31 -0.76 -0.37; Zn 2.36 -0.67 1.29; In 1.92 0.18 -2.06; O -1.22 -2.55 0.29; O 0.99 -1.89 1.94; O -1.87 -0.52 -2.15; O -2.93 -0.18 0.29; Ga 0.57 -3.03 0.51; O 1.54 -2.75 -0.98; O 2.30 0.97 2.24; O 2.93 1.51 -0.71; O -0.43 0.16 3.39; Zn -0.79 -1.66 2.93", "H's_wavenumbers_cm⁻¹": [1886, 632, 560], "trapped_electrons'_Kohn–Sham_level_eV": {"r²SCAN": -0.18, "HSE06": -0.74, "DD-PBE0": -1.97, "HISS": -1.16, "HSE06, relaxed": -0.83}, "formation_energy_eV": {"r²SCAN": 4.28, "HSE06": 3.81, "DD-PBE0": 3.35, "HISS": 3.8, "HSE06, relaxed": 3.75}, "of_which_the_images'_correction_in_r²SCAN_eV": 0.1, "to_add_for_a_free_energy_eV": {"note": "Those two gases can't be in equilibrium together. In H₂, water sets a far lower potential for O, which wasn't calculated."}}], "level_(+1/−1)_from_the_conduction_edge_eV": {"r²SCAN": 0.28, "HSE06": 0.05, "DD-PBE0": -0.52, "HISS": -0.25, "HSE06, relaxed": 0.01}, "stable_charge_at_the_conduction_edge,_before_any_hop": {"r²SCAN": "+1", "HSE06": "+1", "DD-PBE0": "−1", "HISS": "−1", "HSE06, relaxed": "+1"}, "those_methods_agree_on_it": false, "formation_energy_of_this_site's_vacancy_with_no_H,_before_any_settling_elsewhere,_by_charge_eV": {"+2": {"r²SCAN": 4.4, "HSE06": 4.57, "DD-PBE0": 5.83, "HISS": 5.44, "HSE06, relaxed": 4.62}, "0": {"r²SCAN": 3.92, "HSE06": 3.77, "DD-PBE0": 3.93, "HISS": 4.18, "HSE06, relaxed": 3.77}}, "energy_of_filling_it_from_H₂,_for_each_H,_with_electrons_at_the_conduction_edge_eV": {"from charge 0 to +1": {"r²SCAN": -0.19, "HSE06": -0.07, "DD-PBE0": 0.47, "HISS": 0.13, "HSE06, relaxed": -0.05}, "from charge +2 to +1": {"r²SCAN": -0.68, "HSE06": -0.87, "DD-PBE0": -1.44, "HISS": -1.13, "HSE06, relaxed": -0.9}}, "notes": ["At charge 0, in r²SCAN, the highest filled level lies over the conduction edge or within 0.6 eV of it, so in a larger cell the band may take its electrons.", "At charge −1, in r²SCAN, the highest filled level lies over the conduction edge or within 0.3 eV of it, so in a larger cell the band may take its electrons.", "At charge −1, the film doesn't go back once the defect is undone, but in r²SCAN stays 0.46 eV over where it began."], "note_on_the_runs": "A run of rough relaxations has up to four, with the time of all and the steps of the longest.", "run_times": ["rough r²SCAN relaxations of a search, in our DFT code, 13 runs (168 atoms): 104 to 415 s each on 8 vCPUs (AMD EPYC).", "relaxations with a learned potential, and not DFT, 2 runs (168 atoms): 4 s each on one shared H100.", "rough r²SCAN relaxations of a search, in our DFT code, 56 runs (168 atoms): 157 to 2,895 s each on 4 vCPUs (AMD EPYC, AMD EPYC 9755, Intel Xeon).", "r²SCAN relaxation and single point, in our DFT code, 5 runs (168 atoms): 239 to 596 s each on 8 vCPUs (AMD EPYC, AMD EPYC 9755, Intel Xeon).", "single points in HSE06, DD-PBE0, HISS, with the search for lower states, in our DFT code, 3 runs (168 atoms): 54 to 115 s each on one H100.", "HSE06 relaxation and single point, in our DFT code, 3 runs (168 atoms): 26 to 59 s each on one H100.", "single points in HSE06, DD-PBE0, HISS, with the search for lower states, in our DFT code, 2 runs (168 atoms): 39 to 43 s each on one H200.", "HSE06 relaxation and single point, in our DFT code, 2 runs (168 atoms): 26 to 30 s each on one H200.", "r²SCAN force constants by finite differences, in our DFT code, 3 runs (168 atoms): 246 to 353 s each on 8 vCPUs (AMD EPYC, AMD EPYC 9755).", "the molecule O₂ in each method, in our DFT code (2 atoms): 75 s on one H200.", "the molecule H₂ in each method, in our DFT code (2 atoms): 55 s on one H200.", "rough r²SCAN relaxations of a search, in our DFT code (168 atoms): 10 s on one H200.", "r²SCAN relaxation and single point, in our DFT code (168 atoms): 15 s on one H100.", "single points in r²SCAN, HSE06, DD-PBE0, HISS, with the search for lower states, in our DFT code (168 atoms): 132 s on one H200.", "single points in HSE06, with the search for lower states, in our DFT code (168 atoms): 40 s on one H200."]}